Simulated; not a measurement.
{"formula": "Mg6AlBi", "space_group": "Amm2", "property": "electric field gradients and quadrupole couplings", "method": {"name": "r²SCAN", "program": "dft", "known_error": "In our tests on 74 crystals, 83 quadrupole couplings of various elements lay typically 10% from the measured ones, and within 25% four times in five, though small ones can be far off."}, "notes": ["The gradients are for atoms at rest. Vzz is the tensor's principal value of largest size. A coupling is the size of eQVzz/h, for the isotope's tabulated quadrupole moment Q (Stone, IAEA, INDC(NDS)-0833, 2021, and for Bi arXiv:2503.19488). A site's number counts its element's sites in the structure's order. The gradients are calculated with harder PAW data than usual, which can change the gradients at elements other than Bi by about a tenth.", "Spin–orbit coupling is left out, which can move the gradients at and beside Bi. In our tests it moved some heavy elements' by next to nothing, and Bi's in Bi₂Se₃ by over half."], "caution": "Some of these results are doubtful; see the notes after them.", "structure": {"cell": {"a": 5.245, "b": 6.252, "c": 11.042}, "sites": [["Mg", "2a", 0, 0, 0], ["Mg", "2b", 0.5, 0, 0.1666], ["Mg", "4d", 0, 0.2457, 0.2477], ["Mg", "4e", 0.5, 0.2458, 0.4221], ["Al", "2a", 0, 0, 0.4826], ["Bi", "2b", 0.5, 0, 0.6724]], "relaxed_in": "r²SCAN", "starting_structure": "a calculated one from the Alexandria database"}, "values": {"sites": {"Mg1": {"Vzz_1e21_V_per_m2": -0.12, "asymmetry": 0.59, "isotope": "25Mg", "quadrupole_coupling_size_MHz": 0.591, "highest_NQR_line_MHz": 0.168}, "Mg2": {"Vzz_1e21_V_per_m2": 0.76, "asymmetry": 0.34, "isotope": "25Mg", "quadrupole_coupling_size_MHz": 3.68, "highest_NQR_line_MHz": 1.08}, "Mg3": {"Vzz_1e21_V_per_m2": -0.56, "asymmetry": 0.72, "isotope": "25Mg", "quadrupole_coupling_size_MHz": 2.71, "highest_NQR_line_MHz": 0.751}, "Mg4": {"Vzz_1e21_V_per_m2": 0.83, "asymmetry": 0.73, "isotope": "25Mg", "quadrupole_coupling_size_MHz": 3.97, "highest_NQR_line_MHz": 1.1}, "Al": {"Vzz_1e21_V_per_m2": -1.28, "asymmetry": 0.13, "isotope": "27Al", "quadrupole_coupling_size_MHz": 4.54, "highest_NQR_line_MHz": 1.36}, "Bi": {"Vzz_1e21_V_per_m2": 18.1, "asymmetry": 0.86, "Vzz_axis": "along a", "isotope": "209Bi", "quadrupole_coupling_size_MHz": 185, "highest_NQR_line_MHz": 28.8}}}, "ground_state": {"method": "r²SCAN", "program": "dft", "energy_above_hull_meV_per_atom": 118, "magnetic_order": "none"}, "notes_on_the_results": {"notes": ["By Löwdin's projections, Bi's p orbital along the axis of Vzz holds 1.36 electrons, and the two across it 1.50 each on average. These counts move charge from anions to cations, so they compare only between sites with like neighbours, and to about 0.03 electron. In our tests an imbalance of under 0.2 electron followed the gradient poorly.", "At Mg1, Mg2, Mg3, Mg4 and Al, a coarser mesh of k-points may change the gradient by up to a quarter, or by 0.04 × 10²¹ V/m² where it is small.", "Where the asymmetry is near 1, Vzz's sign and axis say little."]}, "run_times": {"this_property": ["r²SCAN single point with electric field gradients, 2 runs (8 atoms, 800 eV cutoff): 42 s (960 k-points) and 85 s (2,160 k-points) on 16 vCPUs (Intel Xeon).", "r²SCAN single point (8 atoms, 504 k-points): 38 s on 4 vCPUs (Intel Xeon).", "Together these used 36 vCPU-minutes."]}}